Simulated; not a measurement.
{"formula": "Na2Ra4W2O11", "space_group": "Amm2", "property": "relaxed structure and formation energy", "method": {"name": "r²SCAN", "program": "dft", "known_error": "On oxides and halides in our tests, it missed measured formation enthalpies by 0.07 eV per atom and volumes by 1% on average."}, "notes": ["A learned potential took the relaxation's first steps, and DFT finished it. No distortion of lower symmetry was looked for, except any that an order of spins or orbitals brings, so the crystal may be unstable against one.", "The values with spin–orbit coupling rest on a further run, with no atom moved. All the others leave it out.", "The hull is built from a list of measured and predicted phases of these elements, in the same method. Most of those were relaxed by a learned potential and then loosely by DFT, which in a few left the potential's cell as it was.", "In our tests the cohesive energies of 22 transition metals missed by 0.4 eV per atom on average, and a compound carries its elements' errors in proportion.", "A label such as Na1 counts that element's sites, in the structure's order.", "The formation energy is relative to bcc Na, bcc Ra, bcc W and O₂ molecules.", "Our list of phases has no other structure of this formula, so none was compared.", "Nearly all the compounds of Ra from which the hull is built are copies of like elements' compounds, so a missing competing phase is likelier than usual.", "Radium has no stable isotope, so this crystal is radioactive.", "In a wide-gap oxide of Ti, V, Nb, Ta, Mo or W, the gap in r²SCAN is typically 0 to 15% below the measured edge of absorption, by our tests."], "values": {"formation_energy_eV_per_atom": -2.707, "energy_above_hull_meV_per_atom": 0, "cohesive_energy_eV_per_atom": 5.61, "band_gap_eV": 3.77, "gap_is_direct": true, "least_direct_gap_eV": 3.77, "density_g_per_cm3": 7.95, "volume_Å3_per_atom": 16.43, "magnetic_order": "none", "formation_energy_with_spin_orbit_eV_per_atom": -2.701, "band_gap_with_spin_orbit_eV": 3.71, "least_direct_gap_with_spin_orbit_eV": 3.76, "dimensions_of_bonding": 3, "is_polar": true, "nearest_neighbours_Å": {"W–O": 1.8, "Na–O": 2.21, "Ra–O": 2.77}, "neighbours": {"Na1": "6 O at 2.30 to 2.44 Å [NaO₆ octahedron, angles 86 to 94°]", "Na2": "5 O (1 at 2.21, 2 at 2.39 and 2 at 2.56 Å)", "Ra": "10 O at 2.77 to 3.18 Å [1 more O at 3.78 Å]", "W1": "6 O (1 at 1.90, 2 at 1.92 and 3 at 1.96 Å) [WO₆ octahedron]", "W2": "5 O (1 at 1.80, 2 at 1.86 and 2 at 1.90 Å)", "O1, O2, O3, O4, O5 and O6": "1 W at 1.80 to 1.96 Å, 1 Na at 2.21 to 2.44 Å and 4 Ra at 2.86 to 3.18 Å", "O7": "1 W at 1.86 Å, 1 Na at 2.56 Å and 2 Ra at 2.77 Å"}, "shortest_distances_of_other_pairs_Å": {"Ra–W": 3.57, "Na–Ra": 3.57, "Ra–Ra": 3.91}, "lowest_mixture_of_other_formulas": [{"formula": "Ra2WO5", "space_group": "Pnma", "share_of_atoms": 0.632, "formation_energy_eV_per_atom": -2.86, "structure_is_by_analogy": true}, {"formula": "Na4WO5", "space_group": "P-1", "share_of_atoms": 0.263, "formation_energy_eV_per_atom": -2.176, "structure_is_from": "the Materials Project"}, {"formula": "RaO", "space_group": "Fm-3m", "share_of_atoms": 0.105, "formation_energy_eV_per_atom": -2.527, "structure_is_by_analogy": true}], "energy_above_that_mixture_meV_per_atom": -62}, "structure": {"cell": {"a": 8.657, "b": 8.443, "c": 8.541}, "sites": [["Na", "2a", 0, 0, 0], ["Na", "2b", 0.5, 0, 0.4715], ["Ra", "8f", 0.2257, 0.2463, 0.2553], ["W", "2a", 0, 0, 0.506], ["W", "2b", 0.5, 0, 0.0018], ["O", "2a", 0, 0, 0.2769], ["O", "2a", 0, 0, 0.7286], ["O", "2b", 0.5, 0, 0.2124], ["O", "4c", 0.2258, 0, 0.5073], ["O", "4c", 0.2809, 0, 0.9809], ["O", "4d", 0, 0.2273, 0.499], ["O", "4e", 0.5, 0.2018, 0.9145]], "relaxed_in": "r²SCAN", "before_relaxation": {"source": "a guess, made by putting other elements into another crystal's structure, with its cell estimated from like compounds, by learned potentials and a fit to DFT's volumes", "space_group": "Amm2", "cell": {"a": 8.714, "b": 8.536, "c": 8.611}, "sites": [["Na", "2a", 0, 0, 0], ["Na", "2b", 0.5, 0, 0.4779], ["Ra", "8f", 0.2318, 0.2497, 0.2571], ["W", "2a", 0, 0, 0.505], ["W", "2b", 0.5, 0, 0.0085], ["O", "2a", 0, 0, 0.2777], ["O", "2a", 0, 0, 0.7285], ["O", "2b", 0.5, 0, 0.2177], ["O", "4c", 0.2238, 0, 0.506], ["O", "4c", 0.2875, 0, 0.962], ["O", "4d", 0, 0.2269, 0.502], ["O", "4e", 0.5, 0.213, 0.9516]]}}, "notes_on_the_results": {"notes": ["Through its 6 O, Na1 shares faces with 8 Ra, and corners with 6 W. Through its 5 O, Na2 shares faces with 4 Ra, and corners with 4 Ra and 5 W. Through its 10 O, Ra shares faces with 3 Na, 5 Ra and 2 W, edges with 1 Ra and 2 W, and corners with 1 Na and 9 Ra. Through its 6 O, W1 shares faces with 8 Ra, and corners with 6 Na. Through its 5 O, W2 shares edges with 8 Ra, and corners with 5 Na.", "No moments survive from a start with parallel spins.", "The band gap is direct, at Γ. The valence bands are as high at a point near k = (0.17, 0, 0), to within 0.01 eV. The conduction bands are as low at the zone-boundary point k = (0, 0, 1), to within 0.01 eV. Here k is in the reciprocal axes of the conventional cell."]}, "run_times": {"relaxation_and_ground_state": ["The learned potential PET-MAD, first guess at the structure, which DFT may not use (19 atoms): 10 s on 4 vCPUs (Intel Xeon).", "r²SCAN single point, 3 runs (19 atoms): from 14 s (32 k-points) to 1.8 min (32 k-points, spin-polarised) on 4 vCPUs, summing to 2.5 min.", "r²SCAN relaxation (19 atoms, 32 k-points, 12 steps): 7.5 min on 4 vCPUs (Intel Xeon).", "r²SCAN single point with band energies (19 atoms, 32 k-points, bands at 59 k-points): 42 s on 16 vCPUs (Intel Xeon).", "r²SCAN single point with band energies (19 atoms, 32 k-points, bands at 25 k-points): 93 s on 4 vCPUs (Intel Xeon).", "r²SCAN+SOC single point with band energies (19 atoms, 32 k-points, bands at 12 k-points): 3.0 min on 16 vCPUs (Intel Xeon).", "Together these used 1.8 vCPU-hours."]}}